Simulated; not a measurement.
{"formula": "Cs2RbAu3", "space_group": "P4/mmm", "property": "Bader charges", "method": {"name": "r²SCAN, with Bader's analysis of the density", "program": "our DFT code", "known_error": "In our tests on over 100 crystals, our DFT code's and VASP's mean charges of an element differed by 0.01 e in the median, and by about 0.3 e at most, in perchlorates, where our DFT code's match a calculation with all the electrons."}, "notes": ["A Bader charge is not an oxidation state: in a salt it's usually smaller, and in an alloy it also counts how the atoms share the space.", "Our own script averages the atoms' charges, and gives any maximum of the density on a bond between two like atoms of a non-metal or metalloid to those atoms.", "The values leave out spin–orbit coupling.", "The remaining notes are on the crystal's structure and ground state.", "In an intermetallic compound, boride, carbide or silicide of a transition metal, the gap in r²SCAN can be too wide as well as too narrow."], "values": {"mean_charges_e": {"Cs": 0.77, "Rb": 0.78, "Au": -0.77}, "mean_basin_volumes_Å3": {"Cs": 35.8, "Rb": 27.1, "Au": 41.9}}, "structure": {"cell": {"a": 4.218, "c": 12.606}, "sites": [["Cs", "2g", 0, 0, 0.3281], ["Rb", "1a", 0, 0, 0], ["Au", "1d", 0.5, 0.5, 0.5], ["Au", "2h", 0.5, 0.5, 0.1524]], "relaxed_in": "r²SCAN", "starting_structure": "a calculated one from the Alexandria database"}, "ground_state": {"method": "r²SCAN", "program": "our DFT code", "energy_above_hull_meV_per_atom": 13, "magnetic_order": "none"}, "run_times": {"this_property": ["Our DFT code, r²SCAN single point with Bader charges (6 atoms, 243 k-points): 13 s on 4 vCPUs (Intel Xeon)."]}}